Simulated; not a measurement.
{"what": "The passage of one V atom through monolayer GaSe with no defect.", "series": ["Metals through monolayer GaSe with no defect (the metal changes)", "V through openings in monolayer GaSe (the opening changes)", "V through sheets with no defect (the sheet changes)"], "method": "Plane-wave PAW DFT in our DFT code, with a smooth cutoff about 450 eV, Gaussian smearing of 0.01 eV, a dipole correction and a search for lower electronic states at each minimum and top. Structures, and every value that names no other method, are from r²SCAN+rVV10 on Γ alone, at its own lattice constant. The values of HSE06+rVV10, rev-vdW-DF2, RPBE are single points at those structures, and not their own minima or saddles. HSE06's rVV10 has our DFT code's own fitted damping. RPBE has no dispersion. Each value under energies includes the change that r²SCAN+rVV10 gave on a Γ-centred 3×3 k-mesh. The periodic cell is neutral, with one guest, and the sheet free-standing, with no substrate, metal film or field. Energies are static, with no zero-point or thermal terms, and with collinear spin and no spin–orbit coupling.", "search": "The learned potential PET-MAD-S 1.6 proposed the structures: it dropped the atom on up to ten spots of each face (or of one, where they're alike) and put it at 16 random places in the sheet, all within 2.8 Å of the cell's middle, and relaxed 5 ways through, of which 1 had its minima relaxed in DFT. The minima and tops given here were then relaxed in r²SCAN+rVV10, with every atom free and the cell fixed, the tops by a climbing elastic band. The atom was also dropped on any of the usual sites that those lacked in r²SCAN+rVV10 itself. The path is the lowest over all those hops, which may be joined through copies by symmetry. Hops that looked far lower than the highest weren't climbed. No path was tried on which the atom stays behind in place of one of the sheet's, so a lower route may exist.", "lab_check": "The barriers are unchecked, as we found no measured one for a metal's passage through a known opening. Against related measurements, mostly on supported sheets or bulk crystals, r²SCAN+rVV10 missed two of our marks. Taking a top under the free atom's energy plus 0.3 eV as passable, it gave 4 of 5 reported outcomes (3 of them inferred with DFT's help), but not the only one that was blocked, Au at bilayer silica. For K on graphene it gave a binding 46% (0.46 eV) stronger, and a height just over 7% lower, than those on graphite, against marks of 25% and 7%. It met our marks on 6 bond lengths in graphene's holes (1.2% off on average; 4 are EXAFS fits of N-doped carbon powders) and on adatoms' sites and magnetism (5 of 6 right, but not Co's site).", "known_errors": "The search can miss a lower path or minimum. A second one, with other random starts and twice the effort, moved 5 of 58 random cases' barriers by over 0.1 eV: one down by 0.4 eV (53%), and four up by 8 to 14%. Another learned potential led DFT to a barrier over 0.1 eV lower in 2 of 27 (by 4 to 5%), and to such a deeper minimum in 1 of 28 (by 7% of its binding). Cells about twice as large moved 10 barriers by 0.05 eV on average (1.5% of their mean, but 45% of the smallest), and their binding energies by up to 7%, though the cases that depend most on the k-mesh weren't among them. In 4 cases VASP, on the same structures, differed by up to 0.02 eV in the barrier (at most 8%) and up to 0.13 eV in the binding energy (29% of that one).", "definitions": "A minimum counts if the guest has pulled none of the sheet's atoms from its place, or else only where no other was found. A landing is the lowest such one that an atom dropped from that side relaxed into, which can lie within the sheet, or at which the proposed paths stopped at over 2.9 Å from the middle on that side, if the way from there has the same top. A barrier is the path's top over that landing, so it leaves out the energy to get away again afterwards. The binding energy is the free atom's and the empty sheet's, less that of the deepest minimum that counts, which needn't lie on the path. A height is over the sheet's middle plane, as that lies about the atom. The solid metal is bcc V. An atom is out of its place if it has lost over half of its bonds or, except at a landing, if the guest has taken its site. Such exchanges weren't searched for, and can lie much deeper.", "empty_sheet": {"cell": "Ga32Se32", "unstrained_lattice_constant_A": 3.751, "faces_are_alike": true, "widest_straight_channel_radius_to_the_nuclei_A": 2.17, "cell_moment_muB": {"r²SCAN+rVV10": 0.0, "HSE06+rVV10": 0.0, "rev-vdW-DF2": 0.0, "RPBE": 0.0}, "highest_filled_and_lowest_empty_level_from_the_upper_vacuum_eV": {"r²SCAN+rVV10": [-6.15, -3.47], "HSE06+rVV10": [-6.45, -3.37]}}, "free_atom_moment_muB": {"r²SCAN+rVV10": 5.0, "HSE06+rVV10": 5.0, "rev-vdW-DF2": 5.0, "RPBE": 5.0}, "outcome": "A trap lies on the path, out of which the atom has to climb about 1.5 eV in r²SCAN+rVV10, more than the barrier from above. The highest hop stays outside the sheet, on one face, so the crossing itself is easier than the barrier.", "energies": {"barrier_from_above_eV": {"r²SCAN+rVV10": 0.04, "HSE06+rVV10": 0.04, "rev-vdW-DF2": 0.07, "RPBE": 0.02}, "binding_energy_eV": {"r²SCAN+rVV10": 2.58, "HSE06+rVV10": 2.3, "rev-vdW-DF2": 2.81, "RPBE": 2.21}, "top_over_the_free_atom_eV": {"r²SCAN+rVV10": -1.03, "HSE06+rVV10": -0.89, "rev-vdW-DF2": -1.29, "RPBE": -0.81}, "top_over_the_deepest_minimum_eV": {"r²SCAN+rVV10": 1.55, "HSE06+rVV10": 1.41, "rev-vdW-DF2": 1.52, "RPBE": 1.41}, "deepest_minimum_over_the_solid_metal_eV": {"r²SCAN+rVV10": 2.33}, "top_over_the_solid_metal_eV": {"r²SCAN+rVV10": 3.88}}, "agreement": {"barrier_from_above": "The 4 functionals span 0.05 eV, and agree on the sign.", "binding_energy": "The 4 functionals span 0.60 eV (23% of r²SCAN+rVV10's value), and agree on the sign.", "top_over_the_free_atom": "The 4 functionals span 0.48 eV (47% of r²SCAN+rVV10's value), and agree on the sign."}, "landing_from_above": {"height_A": 3.98, "nearest_neighbours_A": {"Se": [2.6, 2.72, 2.72], "Ga": [2.81]}, "guest_hirshfeld_moment_muB": 3.83, "guest_bader_charge_e": 0.61, "largest_move_of_a_sheet_atom_A": 0.07, "cell_moment_muB": {"r²SCAN+rVV10": 5.0, "HSE06+rVV10": 5.0, "rev-vdW-DF2": 5.0, "RPBE": 5.0}, "highest_filled_and_lowest_empty_level_from_the_upper_vacuum_eV": {"r²SCAN+rVV10": [-3.86, -3.41], "HSE06+rVV10": [-3.74, -3.28]}}, "deepest_minimum": {"height_A": -0.0, "nearest_neighbours_A": {"Se": [2.52, 2.52], "Ga": [2.6, 2.6, 2.6, 2.6, 2.6, 2.61]}, "guest_hirshfeld_moment_muB": 2.98, "guest_bader_charge_e": 0.68, "largest_move_of_a_sheet_atom_A": 0.15, "cell_moment_muB": {"r²SCAN+rVV10": 5.0, "HSE06+rVV10": 5.0, "rev-vdW-DF2": 5.0, "RPBE": 5.0}, "highest_filled_and_lowest_empty_level_from_the_upper_vacuum_eV": {"r²SCAN+rVV10": [-4.58, -3.77], "HSE06+rVV10": [-4.65, -3.66]}}, "top_of_the_path": {"height_A": 4.21, "nearest_neighbours_A": {"Se": [2.58, 2.64]}, "guest_hirshfeld_moment_muB": 3.97, "guest_bader_charge_e": 0.56, "largest_move_of_a_sheet_atom_A": 0.14, "cell_moment_muB": {"r²SCAN+rVV10": 5.0, "HSE06+rVV10": 5.0, "rev-vdW-DF2": 5.0, "RPBE": 5.0}, "highest_filled_and_lowest_empty_level_from_the_upper_vacuum_eV": {"r²SCAN+rVV10": [-3.83, -3.3], "HSE06+rVV10": [-3.77, -3.17]}, "energy_of_bending_the_sheet_alone_eV": 0.15}, "path": {"about": "From above to below, in r²SCAN+rVV10, without the finer mesh. Energies count from the landing from above, and the images' include the smearing's entropy.", "steps": [{"minimum_eV": 0.0, "height_A": 3.98, "nearest_neighbours_A": {"Se": [2.6, 2.72, 2.72], "Ga": [2.81]}}, {"hop": "climbed", "top_eV": 0.07, "images_height_A": [3.98, 4.15, 4.21, 4.22, 4.09], "images_eV": [0.0, 0.07, 0.07, 0.06, 0.01], "images_cell_moment_muB": [5.0, 5.0, 5.0, 5.0, 5.0]}, {"minimum_eV": 0.01, "height_A": 4.09, "nearest_neighbours_A": {"Se": [2.63, 2.74, 2.77]}}, {"hop": "climbed", "top_eV": 0.07, "images_height_A": [4.09, 4.08, 4.21, 4.21, 3.51, 3.3, 2.72, 2.86, 2.7], "images_eV": [0.01, 0.04, 0.06, 0.07, -0.3, -0.8, -0.73, -0.74, -0.75], "images_cell_moment_muB": [5.0, 5.0, 5.0, 5.0, 3.0, 3.0, 3.0, 3.0, 3.0], "its_dips_relaxed": [{"minimum_eV": -0.83, "height_A": 3.28, "nearest_neighbours_A": {"Ga": [2.35], "Se": [2.45, 2.54, 2.54]}}]}, {"minimum_eV": -0.75, "height_A": 2.7, "nearest_neighbours_A": {"Se": [2.39, 2.51, 2.58], "Ga": [2.45, 2.64]}}, {"hop": "a copy of another by symmetry", "top_eV": -0.09, "images_height_A": [2.7, 2.7, 2.46, 1.56, 1.08, 0.94, 0.93], "images_eV": [-0.75, -0.73, -0.32, -0.09, -0.2, -0.62, -0.64], "images_cell_moment_muB": [3.0, 3.0, 5.0, 5.0, 3.0, 3.0, 3.0]}, {"minimum_eV": -0.64, "height_A": 0.93, "nearest_neighbours_A": {"Ga": [2.38, 2.52, 2.57, 2.66], "Se": [2.61, 2.62, 2.81]}}, {"hop": "climbed", "top_eV": -0.27, "images_height_A": [0.93, 0.78, 0.44, 0.29, 0.32, 0.11, -0.0], "images_eV": [-0.64, -0.58, -0.27, -0.39, -0.53, -0.94, -1.46], "images_cell_moment_muB": [3.0, 1.0, 1.0, 3.0, 3.0, 3.0, 5.0]}, {"minimum_eV": -1.46, "height_A": -0.0, "nearest_neighbours_A": {"Se": [2.52, 2.52], "Ga": [2.6, 2.6, 2.6, 2.6, 2.6, 2.61]}}, {"hop": "climbed", "top_eV": -0.27, "images_height_A": [-0.0, 0.03, 0.28, -0.12, -0.29, -0.44, -0.74, -0.78, -0.93], "images_eV": [-1.46, -1.29, -0.6, -0.49, -0.46, -0.27, -0.53, -0.58, -0.64], "images_cell_moment_muB": [5.0, 3.0, 3.0, 3.0, 3.0, 1.0, 1.0, 1.0, 3.0]}, {"minimum_eV": -0.64, "height_A": -0.93, "nearest_neighbours_A": {"Ga": [2.38, 2.52, 2.57, 2.66], "Se": [2.61, 2.62, 2.81]}}, {"hop": "climbed", "top_eV": -0.09, "images_height_A": [-0.93, -0.94, -1.08, -1.56, -2.46, -2.7, -2.7], "images_eV": [-0.64, -0.62, -0.2, -0.09, -0.32, -0.73, -0.75], "images_cell_moment_muB": [3.0, 3.0, 3.0, 5.0, 5.0, 3.0, 3.0]}, {"minimum_eV": -0.75, "height_A": -2.7, "nearest_neighbours_A": {"Se": [2.39, 2.51, 2.58], "Ga": [2.45, 2.64]}}, {"hop": "a copy of another by symmetry", "top_eV": 0.07, "images_height_A": [-2.7, -2.86, -2.72, -3.3, -3.51, -4.21, -4.21, -4.08, -4.09], "images_eV": [-0.75, -0.74, -0.73, -0.8, -0.3, 0.07, 0.06, 0.04, 0.01], "images_cell_moment_muB": [3.0, 3.0, 3.0, 3.0, 3.0, 5.0, 5.0, 5.0, 5.0], "its_dips_relaxed": [{"minimum_eV": -0.83, "height_A": -3.28, "nearest_neighbours_A": {"Ga": [2.35], "Se": [2.45, 2.54, 2.54]}}]}, {"minimum_eV": 0.01, "height_A": -4.09, "nearest_neighbours_A": {"Se": [2.63, 2.74, 2.77]}}, {"hop": "a copy of another by symmetry", "top_eV": 0.07, "images_height_A": [-4.09, -4.22, -4.21, -4.15, -3.98], "images_eV": [0.01, 0.06, 0.07, 0.07, 0.0], "images_cell_moment_muB": [5.0, 5.0, 5.0, 5.0, 5.0]}, {"minimum_eV": 0.0, "height_A": -3.98, "nearest_neighbours_A": {"Se": [2.6, 2.72, 2.72], "Ga": [2.81]}}], "higher_paths_tops_eV": [0.1]}, "structures": {"about": "Cartesian positions in Å, from r²SCAN+rVV10, of the guest and of 24 of the sheet's atoms about its way.", "cell": [[15.003, 0.0, 0.0], [-7.501, 12.993, 0.0], [0.0, 0.0, 19.0]], "empty": ["Ga 0.00 2.17 1.22", "Ga 0.00 2.17 -1.22", "Se 1.88 1.08 2.37", "Se 1.88 1.08 -2.37", "Ga -1.88 5.41 1.22", "Ga -1.88 5.41 -1.22", "Se 0.00 4.33 2.37", "Se 0.00 4.33 -2.37", "Ga 1.88 -1.08 1.22", "Ga 1.88 -1.08 -1.22", "Ga 3.75 2.17 1.22", "Ga 3.75 2.17 -1.22", "Se -3.75 -2.17 2.37", "Se -3.75 -2.17 -2.37", "Ga -3.75 2.17 1.22", "Ga -3.75 2.17 -1.22", "Se -1.88 1.08 2.37", "Se -1.88 1.08 -2.37", "Se -3.75 4.33 2.37", "Se -3.75 4.33 -2.37", "Ga -1.88 -1.08 1.22", "Ga -1.88 -1.08 -1.22", "Se 0.00 -2.17 2.37", "Se 0.00 -2.17 -2.37"], "landing_from_above": ["V -0.14 2.09 3.95", "Ga 0.02 2.18 1.15", "Ga 0.01 2.17 -1.26", "Se 1.85 1.07 2.41", "Se 1.89 1.07 -2.37", "Ga -1.89 5.44 1.22", "Ga -1.90 5.43 -1.22", "Se -0.02 4.32 2.41", "Se 0.00 4.35 -2.37", "Ga 1.89 -1.11 1.22", "Ga 1.88 -1.10 -1.22", "Ga 3.76 2.17 1.21", "Ga 3.76 2.17 -1.22", "Se -3.74 -2.17 2.38", "Se -3.75 -2.17 -2.37", "Ga -3.80 2.22 1.21", "Ga -3.77 2.18 -1.22", "Se -1.90 1.06 2.34", "Se -1.88 1.08 -2.35", "Se -3.75 4.35 2.40", "Se -3.76 4.33 -2.39", "Ga -1.85 -1.15 1.21", "Ga -1.87 -1.10 -1.22", "Se 0.02 -2.18 2.40", "Se 0.00 -2.17 -2.39"], "deepest_minimum": ["V -1.87 1.09 0.00", "Ga 0.10 2.22 1.27", "Ga 0.10 2.22 -1.27", "Se 1.91 1.07 2.42", "Se 1.91 1.07 -2.41", "Ga -1.88 5.39 1.22", "Ga -1.87 5.39 -1.22", "Se 0.01 4.37 2.41", "Se 0.01 4.36 -2.42", "Ga 1.86 -1.07 1.22", "Ga 1.86 -1.07 -1.22", "Ga 3.75 2.16 1.22", "Ga 3.75 2.16 -1.21", "Se -3.77 -2.19 2.41", "Se -3.77 -2.19 -2.41", "Ga -3.84 2.22 1.27", "Ga -3.84 2.22 -1.27", "Se -1.87 1.08 2.52", "Se -1.87 1.08 -2.52", "Se -3.76 4.36 2.41", "Se -3.76 4.36 -2.41", "Ga -1.88 -1.19 1.27", "Ga -1.88 -1.19 -1.27", "Se 0.02 -2.19 2.41", "Se 0.02 -2.19 -2.41"], "top_of_the_path": ["V -0.88 2.43 4.20", "Ga 0.04 2.18 1.18", "Ga 0.03 2.20 -1.25", "Se 1.86 1.09 2.39", "Se 1.88 1.08 -2.38", "Ga -1.88 5.41 1.25", "Ga -1.86 5.41 -1.19", "Se -0.06 4.26 2.48", "Se 0.02 4.36 -2.38", "Ga 1.88 -1.09 1.22", "Ga 1.88 -1.09 -1.21", "Ga 3.74 2.17 1.21", "Ga 3.76 2.17 -1.22", "Se -3.75 -2.18 2.38", "Se -3.75 -2.16 -2.38", "Ga -3.83 2.21 1.20", "Ga -3.77 2.18 -1.23", "Se -1.90 1.07 2.25", "Se -1.87 1.09 -2.34", "Se -3.76 4.33 2.42", "Se -3.74 4.34 -2.38", "Ga -1.86 -1.19 1.20", "Ga -1.87 -1.10 -1.23", "Se 0.02 -2.18 2.39", "Se 0.01 -2.17 -2.38"]}, "run_times": ["relaxation with r²SCAN+rVV10 in our DFT code (4 atoms): 10 s on 8 vCPUs (AMD EPYC).", "starting structures, relaxed by the learned potential PET-MAD-S 1.6 (64 atoms): 26 s on 4 vCPUs (AMD EPYC).", "r²SCAN+rVV10 relaxations in our DFT code, with searches for lower electronic states, 13 runs (64 to 65 atoms): 45 to 1,809 s each on 16 vCPUs (AMD EPYC, Intel Xeon).", "a search for resting places and paths, by the learned potential PET-MAD-S 1.6 (65 atoms): 1,753 s on 8 vCPUs (Intel Xeon).", "r²SCAN+rVV10 climbing elastic band in our DFT code, with a search for lower electronic states at its top, 7 runs (65 atoms): 1,056 to 6,799 s each on 16 vCPUs (AMD EPYC, Intel Xeon).", "single points in our DFT code, with searches for lower electronic states, by r²SCAN+rVV10, rev-vdW-DF2, RPBE, 5 runs (1 to 65 atoms): 73 to 1,796 s each on 16 vCPUs (AMD EPYC, Intel Xeon).", "HSE06+rVV10 single point in our DFT code, started from r²SCAN+rVV10's, with searches for lower electronic states, 3 runs (65 atoms): 35 to 47 s each on one H100.", "single points in our DFT code, with searches for lower electronic states, by r²SCAN+rVV10 (64 atoms): 114 s on 16 vCPUs (Intel Xeon).", "HSE06+rVV10 single point in our DFT code, started from r²SCAN+rVV10's, with searches for lower electronic states, 2 runs (1 to 64 atoms): 24 s each on one H200.", "r²SCAN+rVV10 relaxation of the solid metal in our DFT code (1 atoms): 11 s on 8 vCPUs (AMD EPYC)."]}